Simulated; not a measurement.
{"fragment": "H2O", "formula": "H2O", "face": "PtSi(011)", "about": "Part of a network of reactions for the thermal atomic layer deposition of PtSi on itself. The slab was cut from the crystal at rev-vdW-DF2's lattice (a = 5.657, b = 3.626, c = 5.967 Å), and is 8.2 Å thick, with its lowest 50% of atoms held and Si outermost. In rev-vdW-DF2 it had the lowest surface energy of 37 endings of 9 low-index faces that aren't polar, each in its smallest cell, at chemical potentials midway between those of the film's equilibria with its two neighbouring solids. In rev-vdW-DF2's tests of this slab with Cl, CO and an adatom, a finer k-mesh than the energies' moved an energy of adsorption by up to 0.02 eV (1.4%), and more held layers by 0.11 eV (9.7%), where the percentages are of those energies' mean size.", "method": "Plane-wave PAW DFT. rev-vdW-DF2 made the structures and vibrations, from starts that learned potentials proposed, and r²SCAN+rVV10, optB88-vdW and RPBE are single points on those structures. optB88-vdW is close kin to rev-vdW-DF2, so their agreement shows little, and RPBE has no dispersion, so it binds large fragments too weakly. A star marks what is adsorbed. Each fragment is alone in its cell on a clean face, where a film that grows is crowded and rough. Energies are electronic, with no zero-point energy unless they say so. The slab is Pt48Si48, with its lowest 48 atoms held, in a cell of 1.58 nm² by 22.5 Å, with a dipole correction. Its k-mesh is 2×2 shifted for structures and 2×2 shifted for energies, which are extrapolated from a Gaussian smearing of 0.2 eV. Each energy had a search for lower electronic states. rev-vdW-DF2's also tested for a magnet, and the other methods have spin only where it found one. Free molecules and solids were relaxed in rev-vdW-DF2 too, in cells and meshes of their own, and each method has one cutoff for them and the slab. Atoms count as bonded within 1.22 times the sum of their covalent radii plus 0.1 Å, and hollows of different stacking aren't told apart. Wavenumbers are with the slab held still, so by the reduced mass the stretch of a bond to one of its atoms is too low, by up to about half where that atom is much the lighter.", "search": "The learned potential PET-MAD relaxed 32 starts, which were made by docking it at random sites. It then tried 16 changes to the lowest. Another learned potential relaxed 96 more starts. DFT relaxed 4 of the proposed structures.", "known_errors": ["Against 9 binding energies of H, O and small molecules on Ru, Rh and Ir, derived from measurements, the mean absolute error was 0.33 eV (29% of the mean size) in rev-vdW-DF2, 0.49 (43%) in r²SCAN+rVV10, 0.33 (29%) in optB88-vdW and 0.29 (25%) in RPBE. In rev-vdW-DF2, all of them were too strong. RPBE's error is mostly that of NH₃ and two alkanes, which it binds too weakly or not at all. In rev-vdW-DF2, 7 differences between them of over 0.2 eV (0.61 on average) were 25% off, and 100% had the right sign. So rev-vdW-DF2 missed our pass mark (0.2 eV and 25%, with differences under 50% off and 85% right in sign). Trends between faces are barely tested. No measured case had a halogen, a precursor or a large ligand, or was on Mo or a compound.", "A random 75 early fragments were searched again, about three times as hard and from another seed. In rev-vdW-DF2 that found a state over 0.1 eV lower (3% of a mean formation energy) in 6 of them, by at most 0.8 eV. The larger ones among them had had about 50 to 65 starts on PET-MAD, where later ones have 112."], "adsorption_energy_eV": {"reaction": "H2O(g) → H2O*", "rev-vdW-DF2": -0.53, "r²SCAN+rVV10": -0.71, "optB88-vdW": -0.5, "RPBE": -0.16, "range": "0.55 eV, 116% of their mean size (0.21 eV without RPBE)", "signs": "agree"}, "desorption": {"about": "Whole, by detailed balance with an ideal gas, assuming that every collision sticks with no barrier, on 15 sites a nm². It may react sooner. The adsorbate's atoms vibrate harmonically on a rigid slab, with imaginary modes and those under 50 cm⁻¹ raised to that, which understates the entropy of what is loosely bound.", "°C": [200, 300, 400], "rev-vdW-DF2_zero_point_change_on_adsorbing_eV": 0.08, "free_energy_of_adsorption_at_10_Pa_eV": {"rev-vdW-DF2": [0.57, 0.79, 1.01], "r²SCAN+rVV10": [0.4, 0.62, 0.83], "optB88-vdW": [0.61, 0.82, 1.04]}, "log10_rate_constant_per_s": {"rev-vdW-DF2": [10.4, 11.2, 11.7], "r²SCAN+rVV10": [8.5, 9.7, 10.4], "optB88-vdW": [10.7, 11.5, 12.0], "range": [2.2, 1.8, 1.6]}, "unbound_at_this_structure_or_too_weakly_bound_for_a_rate_in": ["RPBE"]}, "in_rev-vdW-DF2": {"bonded": "O to 1 Si", "bonds_to_the_slab_Å": {"O1–Si(s)": [1.97]}, "own_bonds_Å": {"O1–H2": 0.99, "O1–H3": 0.99}, "bader_charge_e": -0.03, "bader_charges_e": {"O1": -1.23, "H2": 0.6, "H3": 0.6}, "work_function_eV": {"clean": 5.07, "with_it": 4.64}, "largest_move_of_a_slab_atom_Å": 0.24, "wavenumbers_cm-1": "84 101 168 271 626 698 1533 3402 3486", "poses_and_their_eV_above_it_on_the_structures_mesh": [["O to 1 Si", 0.0], ["O to 1 Si", 0.07]], "structure_Å": "O1 0.00 0.00 1.58; H2 0.08 -0.98 1.67; H3 0.92 0.36 1.58; Si(s) -0.66 0.34 -0.24"}, "run_times": ["a search for a fragment's poses with the learned potential PET-MAD (99 atoms): 636 s on 16 vCPUs (Intel Xeon).", "relaxations with a learned potential, and not DFT (99 atoms): 17 s on one shared H100.", "rev-vdW-DF2 relaxation of a slab, 5 runs (96 to 99 atoms): 43 to 289 s each on 16 vCPUs (AMD EPYC, Intel Xeon).", "rev-vdW-DF2 single point on a slab, with a search for lower electronic states, 3 runs (96 to 99 atoms): 43 to 395 s each on 16 vCPUs (AMD EPYC).", "r²SCAN+rVV10 single point on a slab, with a search for lower electronic states, 2 runs (96 to 99 atoms): 204 to 461 s each on 16 vCPUs (AMD EPYC, Intel Xeon).", "optB88-vdW single point on a slab, with a search for lower electronic states, 2 runs (96 to 99 atoms): 54 to 246 s each on 16 vCPUs (AMD EPYC, Intel Xeon).", "RPBE single point on a slab, with a search for lower electronic states, 2 runs (96 to 99 atoms): 20 to 36 s each on 16 vCPUs (AMD EPYC).", "rev-vdW-DF2 force constants of an adsorbate by finite differences in the DFT code (99 atoms): 302 s on 16 vCPUs (AMD EPYC)."]}